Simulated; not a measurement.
{"series": "A molecule parts over two of the surface's atoms (the etchant: X₂; the proton's relay: none; the surface: bare GaP(110); the earlier steps: 1 × X₂ on one Ga; the atoms to which its halves are drawn: Ga and P)", "what_changes": "the halogen X", "about": "These values are gathered from the members' own records, and the series may have further members that aren't given here. A pair of members is compared in the methods that have both. The methods disagree on it if two put it in opposite orders, each by more than any stated margin, and it's otherwise too close to tell if one is within that margin. Signs are counted likewise. A percentage is null where the mean size is within the margin. Agreement between methods doesn't show that they're right.", "quantities": [{"quantity": "the adsorption energy, in eV", "methods_and_checks": ["Plane-wave PAW DFT on slabs in VASP 6.6.1, with no zero-point terms. A learned potential proposed the structures, r²SCAN+rVV10 converged them, and any other method is a single point on those. This sort of step hasn't been checked against measurements. Where 17 saddles from the same search were set against experiments, mostly for small molecules on silicon and metals, r²SCAN+rVV10's energy from the gas was off by 0.38 eV on average (70% of their mean size), and too low in 16. These checks, and any counts of repeated searches, are from calculations in our DFT code, another code. The quickest 26 of 28 steps that were searched afresh in both codes had the same sort of outcome, though in one a search found only a part of the path. Their r²SCAN+rVV10 barriers and other energies differed by a mean 0.018 eV (under 2%), and by at most 0.05 eV but for two reaction energies (0.13 and 0.28 eV), whose searches probably found different products. The other 2 weren't compared. RPBE has no dispersion term, so can put a state that dispersion binds, as it does a large adsorbed molecule, far too high. The methods' agreement is therefore also counted without it."], "members": [{"member": "Cl", "note": "Its own record lists a doubt. Its path starts with one bond already parted, for which no saddle was located. On its path the gas has already split at other atoms by the path's start, at -3.00 eV in r²SCAN+rVV10, and the way on to the named cation is uphill. In its path's product the new halogen also bridges to a second cation, Ga50.", "r²SCAN+rVV10": -0.6, "HSE06-D3(BJ)": -0.52, "rev-vdW-DF2": -0.6, "RPBE": -0.02}, {"member": "Br", "note": "Its own record lists a doubt.", "r²SCAN+rVV10": -0.84, "HSE06-D3(BJ)": -0.87, "rev-vdW-DF2": -0.88, "RPBE": -0.09}], "agreement": {"margin": 0.03, "all methods but RPBE": {"on_each_member's_sign": {"agree": 2, "disagree": 0}, "on_each_pair's_order": {"agree": 1, "disagree": 0}}, "all methods": {"on_each_member's_sign": {"agree": 1, "disagree": 0, "too_close_to_tell": 1}, "on_each_pair's_order": {"agree": 1, "disagree": 0}}, "HSE06-D3(BJ) against r²SCAN+rVV10": {"on_each_member's_sign": {"agree": 2, "disagree": 0}, "on_each_pair's_order": {"agree": 1, "disagree": 0}, "mean_difference": 0.025, "mean_absolute_difference_as_percent_of_the_mean_size": 7.6, "mean_absolute_difference_in_changes_between_members_as_percent_of_their_mean_size": 45.8}, "rev-vdW-DF2 against r²SCAN+rVV10": {"on_each_member's_sign": {"agree": 2, "disagree": 0}, "on_each_pair's_order": {"agree": 1, "disagree": 0}, "mean_difference": -0.02, "mean_absolute_difference_as_percent_of_the_mean_size": 2.8, "mean_absolute_difference_in_changes_between_members_as_percent_of_their_mean_size": 16.7}, "RPBE against r²SCAN+rVV10": {"on_each_member's_sign": {"agree": 1, "disagree": 0, "too_close_to_tell": 1}, "on_each_pair's_order": {"agree": 1, "disagree": 0}, "mean_difference": 0.665, "mean_absolute_difference_as_percent_of_the_mean_size": 92.4, "mean_absolute_difference_in_changes_between_members_as_percent_of_their_mean_size": 70.8}}}]}